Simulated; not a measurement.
{"formula": "YSc2Ag", "space_group": "Pnma", "property": "orbital make-up of the electronic states", "method": {"name": "r²SCAN, with Löwdin's projections of the states", "program": "our DFT code", "known_error": "In our tests on 61 crystals, our DFT code and VASP agreed within 0.05 eV on a centre and 1 point on a share nine times in ten, but another choice of orbitals often changes a share by 10 to 60% of itself, and typically moves a centre by 0.1 eV, or by 0.3 for an early metal's d and 0.7 for a metal's p."}, "notes": ["Our DFT code projects the states on free atoms' orbitals, made orthogonal by Löwdin's method, and our own script averages over energy, so counts and shares are approximate.", "A shell's centre is the mean energy of the middle 80% of its filled states, over all its element's atoms, and its marks are the means around their 10% and 90% points. Its count includes its share of the bonds, so a formally empty shell has one too.", "Energies are from the Fermi level, and states are counted down to −12 eV, or −17 for Y 4d and Sc 3d. A shell may have gaps between its marks, so its centre is a mean and needn't be a level. Weight in a distant band can pull a mark far out, and the centre too.", "Densities of states are of both spins, and are converged to about 5%, except beside narrow peaks and in dips. Those at the Fermi level are averaged over about 0.1 eV, so beside a steep edge they take in its tail.", "The rest of the states lies in shells that aren't named, such as most elements' outer s, or in no orbital, as between the atoms. Most metals' empty p shells aren't projected on, so their neighbours' counts and shares take in part of that weight.", "The d shells of Y and Sc are wide enough to take in part of the neighbours' states, so their weight in the filled states and at the Fermi level can be too high."], "values": {"filled_shells": {"Y 4d": {"electrons_per_atom": 2.3, "centre_eV": -1.23, "lower_mark_eV": -3.9, "upper_mark_eV": -0.3}, "Sc 3d": {"electrons_per_atom": 1.8, "centre_eV": -0.94, "lower_mark_eV": -3.4, "upper_mark_eV": -0.2}, "Ag 4d": {"electrons_per_atom": 9.7, "centre_eV": -5.5, "lower_mark_eV": -5.7, "upper_mark_eV": -5.3}}, "states_at_the_fermi_level_per_eV_per_atom": 0.78, "mean_states_per_eV_per_atom_in_ranges_from_the_fermi_level": {"−1.5 to 0 eV": 0.89, "−0.3 to 0 eV": 1.0, "0 to 0.3 eV": 1.33, "0 to 1.5 eV": 1.39}, "shares_at_the_fermi_level_percent": {"Sc 3d": 56, "Y 4d": 22, "Ag 4d": 2, "the rest": 21}, "states_at_the_fermi_level_per_eV_per_atom_of_its_element": {"Y 4d": 0.68, "Sc 3d": 0.87, "Ag 4d": 0.05}}, "structure": {"cell": {"a": 6.438, "b": 9.884, "c": 6.201}, "sites": [["Y", "4c", 0.0119, 0.25, 0.1059], ["Sc", "8d", 0.1745, 0.5378, 0.3152], ["Ag", "4c", 0.0914, 0.25, 0.5765]], "relaxed_in": "r²SCAN", "starting_structure": "a calculated one from the Alexandria database"}, "ground_state": {"method": "r²SCAN", "program": "our DFT code", "energy_above_hull_meV_per_atom": 61, "magnetic_order": "none"}, "notes_on_the_results": {"notes": ["Within 1.5 eV of the Fermi level the density of states, per eV and atom and averaged over about 0.1 eV, is highest (1.92) at +0.75 eV. Within 1.5 eV of the Fermi level it is lowest (0.39) at −1.45 eV."]}, "run_times": {"this_property": ["Our DFT code, r²SCAN single point with density of states (16 atoms, 144 k-points, 770-point k-mesh for the density of states): 78 s on 16 vCPUs (Intel Xeon)."]}}